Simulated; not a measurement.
{"formula": "RbAl(NH2)4", "space_group": "P4/n", "property": "refractive index and optical absorption", "method": {"name": "r²SCAN+rVV10 by independent particles, moved to HSE06's gap, without excitons, local fields, phonons or spin–orbit coupling", "program": "dft", "known_error": "In our tests on 54 crystals with direct gaps over 1.2 eV, it missed the refractive index measured below the gap by 3% on average, while Abbe numbers were about a quarter too high, and absorption near the edge was often only half the measured."}, "notes": ["Local fields would lower the index and the absorption most for light polarised perpendicular to its layers. In our tests on four layered semiconductors, that index less the one within the layers was 0.2 to 0.6 too high, so a large birefringence may be half the real one, and a small one many times too small or of the wrong sign.", "The remaining notes are on the crystal's structure and ground state.", "The gap in r²SCAN+rVV10 is typically 20 to 30% too narrow, by our tests."], "values": {"refractive_index_at_long_wavelengths": 1.63, "electronic_permittivity": 2.66, "refractive_index_at_589_nm": 1.65, "refractive_index_at_589_nm_by_polarisation": {"across c": 1.66, "along c": 1.63}, "birefringence_at_long_wavelengths": 0.02, "birefringence_at_589_nm": 0.024, "abbe_number": 46, "onset_of_direct_absorption_at_1_per_μm_eV": 5.48, "onset_above_band_gap_eV": 0.69, "onset_of_direct_absorption_at_10_per_μm_eV": 6.23, "direct_absorption_at_589_nm_per_μm": 0, "efficiency_of_an_ideal_solar_cell_0.5_μm_thick_by_direct_absorption_percent": 0.0}, "structure": {"origin_choice": 2, "cell": {"a": 7.181, "c": 5.164}, "sites": [["Rb", "2c", 0.25, 0.25, 0.232], ["Al", "2a", 0.25, 0.75, 0], ["N", "8g", 0.0788, 0.6523, 0.2308], ["H", "8g", 0.0381, 0.4236, 0.8008], ["H", "8g", 0.0665, 0.7141, 0.4066]], "relaxed_in": "r²SCAN+rVV10", "starting_structure": "a measured one from the Crystallography Open Database"}, "ground_state": {"method": "r²SCAN+rVV10", "program": "dft", "energy_above_hull_meV_per_atom": 0, "magnetic_order": "none"}, "notes_on_the_results": {"notes": ["Every transition is moved up by 0.97 eV, which makes the least direct gap 4.79 eV, as in HSE06. That is also its band gap.", "The transition across r²SCAN+rVV10's least direct gap, at Γ, is forbidden or nearly so: its Kane energy 2|p|²/m is under 0.01 eV. The first transition at that point whose mean Kane energy is 1 eV or more lies 0.69 eV higher.", "Direct absorption that is under 1 per μm, but can still matter in a thick piece, begins at the least direct gap of 4.79 eV.", "Some polarisation reaches 1 per μm at 5.46 eV, and at 5.72 eV all of them do, a spread of 0.26 eV. By axis, it is first reached at 5.46 eV across c and 5.72 eV along c.", "Up to 12 eV, the mean ε₂, smoothed, has peaks of 2.8 at 8.2 eV and 2.6 at 11.0 eV.", "The onsets share the error of HSE06's gap. In our tests on crystals other than halides to which it gave 4 to 6 eV, HSE06 missed 14 measured band gaps by 0.4 eV on average, nearly always too narrow, and 28 edges of absorption by as much, either way.", "The remaining notes are on the crystal's structure and ground state.", "Its volume ends 10% smaller than in the measured structure from which it began. The calculation leaves out thermal and zero-point expansion."]}, "run_times": {"this_property": ["HSE06 single point with band energies (28 atoms, 36 k-points, bands at 5 k-points): 19 s on 16 vCPUs (AMD EPYC).", "r²SCAN+rVV10 single point with independent-particle optics, 2 runs (28 atoms, 72 k-points): 16 s (1 k-point for the optics, 43 empty bands) and 2.8 min (67 empty bands) on 4 vCPUs (AMD EPYC).", "Together these used 17 vCPU-minutes."]}}